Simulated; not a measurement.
{"formula": "Al2O3", "space_group": "C2/m", "property": "pair of antisites", "of": {"defect": "Al and O on each other's sites", "ends_as": "another defect, in which an exchanged atom lies far from the site that it was given", "charge": 0}, "method": {"name": "r²SCAN supercell, relaxed in a fixed cell", "program": "dft", "known_error": "It wasn't checked against measurement; in seven tests a larger cell changed it by up to 0.34 eV, and may change it by more where the two atoms aren't neighbours or leave their sites."}, "notes": ["Two nearby atoms of unlike elements, from among Al and O, were exchanged in a supercell of 100 atoms that repeats every 10.2 Å, and all atoms were relaxed in the fixed cell.", "Only the neutral defect was calculated, though in a crystal with a gap a charged one may cost less.", "An element's sites are numbered in the order in which the structure lists them.", "The remaining notes are on the crystal's structure and ground state.", "A real form can lie above another if it is made at high pressure or temperature. DFT can also misrank two forms, as r²SCAN puts rutile above anatase, and hcp Co above bcc.", "The gap in r²SCAN is typically 20 to 30% too narrow, by our tests."], "caution": "Some of these results are doubtful; see the notes after them.", "structure": {"cell": {"a": 11.809, "b": 2.91, "c": 5.62, "beta": 104.05}, "sites": [["Al", "4i", 0.0904, 0, 0.2957], ["Al", "4i", 0.342, 0, 0.1828], ["O", "4i", 0.1606, 0, 0.6089], ["O", "4i", 0.1735, 0, 0.067], ["O", "4i", 0.4952, 0, 0.7573]], "relaxed_in": "r²SCAN", "starting_structure": "a measured one from the Crystallography Open Database"}, "values": {"energy_to_exchange_two_nearby_atoms_eV": 13.49}, "ground_state": {"method": "r²SCAN", "program": "dft", "energy_above_hull_meV_per_atom": 21, "magnetic_order": "none"}, "notes_on_the_results": {"notes": ["The cheapest pair that stays exchanged is Al2–O1 (3.58 Å), whose exchange takes 13.49 eV.", "The exchanged O ends 1.9 Å and the exchanged Al ends 1.8 Å from the site that it was given, so the energy is that of what the swap turns into, and not of a plain pair of antisites. The distances that shorten by 0.4 Å or more, to under 3.6 Å, are 3 Al–O from 3.06 to 1.81 Å, 2 Al–O from 3.20 to 1.86 Å, 1 Al–Al from 3.49 to 2.44 Å, 1 Al–O from 3.28 to 2.00 Å, 2 Al–Al from 3.20 to 2.78 Å, 2 Al–O from 3.30 to 2.15 Å and 29 more, which may include new bonds. Besides, 2 Al and 2 O move by 0.7 to 1.9 Å.", "The crystal's gap in r²SCAN is 5.55 eV, and the swap leaves 2.0 electrons in it, about 0.7 eV above the valence band, and 2.0 electrons in it, about 2.1 eV above the valence band.", "A learned potential (PET-OMat) finds that Al2–O1 (3.58 Å) goes back, so DFT started that pair from the undistorted crystal. Also relaxed: Al1–O1 (3.40 Å), 1.71 eV higher; Al1–O1 (3.14 Å), 1.90 eV higher. Al2–O1 (1.87 Å), Al1–O3 (1.75 Å), Al2–O3 (1.87 Å), Al2–O2 (2.00 Å), Al2–O2 (1.94 Å), Al1–O1 (1.75 Å), Al1–O2 (1.80 Å), Al1–O3 (3.39 Å), Al2–O2 (3.50 Å), Al2–O3 (3.46 Å), Al1–O3 (3.30 Å), Al2–O3 (3.30 Å), Al1–O2 (3.28 Å), Al1–O2 (3.42 Å), Al2–O3 (3.33 Å) and Al1–O1 (3.21 Å) don't count, since on relaxing one of the two atoms goes back to its own site, or to another site of its element, or a like atom takes the site that it left. A further pair was relaxed only with that potential, which puts Al2–O1 (3.41 Å) higher, though it can misrank them. The relaxation kept any symmetry that the pair has, which may be all that stops its atoms from going back.", "The remaining notes are on the crystal's structure and ground state.", "The crystal lies 21 meV per atom above another structure of this formula, a measured one (COD 2300448) in space group R-3c."]}, "run_times": {"this_property": ["The learned potential PET-OMat, relaxations of a supercell with an antisite pair, 2 runs (100 atoms): 67 s (7 defect positions) and 4.3 min (13 defect positions) on 16 vCPUs.", "r²SCAN relaxation in a fixed cell, 20 runs (100 atoms, 9 k-points): from 29 s (5 steps) to 3.2 min (38 steps) on 16 vCPUs (AMD EPYC), summing to 30 min.", "r²SCAN single point, 39 runs (100 atoms): from 20 s (16 k-points) to 56 s (9 k-points, spin-polarised) on 16 vCPUs (AMD EPYC), summing to 25 min.", "r²SCAN single point, 2 runs (10 atoms): 6 s (90 k-points) and 8 s (160 k-points) on 4 vCPUs (AMD EPYC).", "Together these used 16 vCPU-hours.", "Its runs, timed or not, include those on the perfect crystal."]}}